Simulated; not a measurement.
{"formula": "Cs2SnO2", "space_group": "P2_12_12_1", "property": "relaxed structure and formation energy", "method": {"name": "r²SCAN+rVV10", "program": "dft"}, "notes": ["A learned potential took the relaxation's first steps, and DFT finished it. No distortion of lower symmetry was looked for, except any that an order of spins or orbitals brings, so the crystal may be unstable against one.", "The values with spin–orbit coupling rest on a further run, with no atom moved. All the others leave it out.", "The hull is built from a list of measured and predicted phases of these elements, in the same method. Most of those were relaxed by a learned potential and then loosely by DFT, which in a few left the potential's cell as it was.", "A label such as Cs1 counts that element's sites, in the structure's order.", "The formation energy is relative to bcc Cs, grey Sn and O₂ molecules.", "The gap in r²SCAN+rVV10 is typically 20 to 30% too narrow, by our tests."], "caution": "Some of these results are doubtful; see the notes after them.", "structure": {"cell": {"a": 5.919, "b": 7.734, "c": 11.695}, "sites": [["Cs", "4a", 0.0064, 0.1445, 0.2392], ["Cs", "4a", 0.0095, 0.6047, 0.5874], ["Sn", "4a", 0.0027, 0.1153, 0.5583], ["O", "4a", 0.0185, 0.9239, 0.4437], ["O", "4a", 0.1682, 0.7923, 0.0444]], "relaxed_in": "r²SCAN+rVV10", "before_relaxation": {"source": "a guess, made by putting other elements into another crystal's structure, and relaxing or resizing it with learned potentials", "space_group": "P2_12_12_1", "cell": {"a": 5.97, "b": 7.835, "c": 11.925}, "sites": [["Cs", "4a", 0.009, 0.1584, 0.2435], ["Cs", "4a", 0.0097, 0.6054, 0.5813], ["Sn", "4a", 0.0031, 0.1161, 0.5561], ["O", "4a", 0.0191, 0.9296, 0.4412], ["O", "4a", 0.1666, 0.7939, 0.0441]]}}, "values": {"formation_energy_eV_per_atom": -1.581, "energy_above_hull_meV_per_atom": 0, "cohesive_energy_eV_per_atom": 3.72, "band_gap_eV": 2.33, "gap_is_direct": false, "least_direct_gap_eV": 2.34, "density_g_per_cm3": 5.17, "volume_Å3_per_atom": 26.77, "magnetic_order": "none", "formation_energy_with_spin_orbit_eV_per_atom": -1.578, "band_gap_with_spin_orbit_eV": 2.3, "least_direct_gap_with_spin_orbit_eV": 2.31, "dimensions_of_bonding": 3, "is_polar": false, "nearest_neighbours_Å": {"Sn–O": 2.0, "Cs–O": 2.94}, "neighbours": {"Cs1": "4 O (3 at 2.94 to 3.04 and 1 at 3.68 Å) [CsO₄, flat, with angles of 62 to 170°; 1 more O at 4.08 Å]", "Cs2": "4 O at 2.94 to 3.05 Å [CsO₄, all to one side, with angles of 62 to 164°; 1 more O at 3.65 Å]", "Sn": "3 O (1 at 2.00 and 2 at 2.08 Å) [SnO₃ trigonal pyramid]", "O1": "1 Sn at 2.00 Å and 5 Cs (2 at 2.94, 1 at 2.99 and 2 at 3.04 Å)", "O2": "2 Sn at 2.08 Å (136° apart) and 4 Cs (2 at 2.96 to 3.05 and 2 at 3.65 to 3.68 Å)"}, "shortest_distances_of_other_pairs_Å": {"Cs–Sn": 3.74, "Cs–Cs": 3.83, "Sn–Sn": 3.87}, "lowest_mixture_of_other_formulas": [{"formula": "Cs6Sn2O5", "space_group": "P-1", "share_of_atoms": 0.65, "formation_energy_eV_per_atom": -1.538, "structure_is_by_analogy": true}, {"formula": "Cs2Sn2O3", "space_group": "Pnma", "share_of_atoms": 0.35, "formation_energy_eV_per_atom": -1.63, "structure_is_from": "the Materials Project"}], "energy_above_that_mixture_meV_per_atom": -11}, "notes_on_the_results": {"notes": ["Through its 3 O, Sn shares corners with 2 Sn (Sn–O–Sn 136°). That count leaves out Cs.", "Another structure of this formula, one built by analogy with a form of Cs₂PbO₂, in space group P-1, lies 1 meV per atom below the crystal, which counts as a tie, and its volume is about 2% larger.", "No moments survive from a start with parallel spins.", "The band gap is indirect, from Γ to a point near k = (0, 0, 0.22). At their nearest, the two edges' k-points lie 0.12 Å⁻¹ apart. The least direct gap lies at a point near k = (0, 0, 0.11). Here k is in the reciprocal axes of the conventional cell."], "on_the_method": {"known_error": "On compounds with a large volume per atom in our tests, it missed measured formation enthalpies by 0.06 eV per atom and volumes by 1.7% on average. Its competing phases and elements may have used any of our builds. Put on one zero, their energies agreed within 0.13 meV per atom in nine of ten, but about one magnetic run in fifty ended in another state."}}, "run_times": {"relaxation_and_ground_state": ["The learned potential PET-MAD, first guess at the structure, which DFT may not use (20 atoms): 26 s on 4 vCPUs (AMD EPYC).", "r²SCAN+rVV10 single point, 2 runs (20 atoms): 30 s (12 k-points) and 45 s (16 k-points, spin-polarised) on 4 vCPUs (Intel Xeon).", "r²SCAN+rVV10 single point (20 atoms, 80 k-points): 11 s on 16 vCPUs (AMD EPYC).", "r²SCAN+rVV10 relaxation (20 atoms, 16 k-points, 7 steps): 16 s on 16 vCPUs (AMD EPYC).", "r²SCAN+rVV10 single point with band energies, 2 runs (20 atoms, 16 k-points): 8 s (bands at 12 k-points) and 17 s (bands at 58 k-points) on 16 vCPUs (AMD EPYC).", "r²SCAN+rVV10 single point with band energies (20 atoms, 16 k-points, bands at 8 k-points): 48 s on 4 vCPUs (Intel Xeon).", "r²SCAN+rVV10+SOC single point with band energies (20 atoms, 12 k-points, bands at 16 k-points): 32 s on 16 vCPUs (AMD EPYC).", "Together these used 32 vCPU-minutes."]}}